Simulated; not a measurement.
{"formula": "MgPd2PtO6", "space_group": "Cmmm", "property": "point defect", "of": {"defect": "O vacancy", "site": ["O", "8p", 0.2101, 0.3737, 0]}, "method": {"name": "r²SCAN supercell at one k-point, searched from several starting structures in PBEsol, corrected for its size, and set against HSE06's band edges", "program": "VASP 6.6.1, with our DFT code for the band edges and the permittivity, our DFT code for the search for higher spins, and pydefect 0.10.1 for the correction", "known_error": "Seven anion vacancies' levels were 0.6 eV from measured ones on average; formation energies were 0.5 eV off for Schottky and Frenkel pairs, nearly all in halides, and a like calculation of neutral oxygen vacancies was 0.8 eV off; those tests had no host whose gap r²SCAN closes."}, "caution": "Some of these results are doubtful; see the notes after them.", "values": {"host_band_gap_eV": 0.49, "stable_charges": [0, -1], "further_charges_may_be_stable": true, "transition_levels": [{"charges": "0/-1", "above_valence_band_eV": 0.16, "below_conduction_band_eV": 0.33}], "formation_energy_with_fermi_level_at_valence_band_top_eV": {"0": 1.57, "-1": 1.73}, "formation_energy_with_fermi_level_in_mid_gap_eV": 1.49, "growth_for_these_energies": {"chemical_potentials_from_elements_at_0_K_eV": {"O": -0.51}, "in_equilibrium_with": ["the phases into which the crystal would decompose, in its place", "solid MgPd₃O₆ (structure by analogy)", "solid PdO from the Materials Project", "solid Mg₆PdO₈ (structure by analogy)"]}, "unpaired_electrons": {"0": 0, "-1": 1}, "capture_of_a_carrier": {"charge_before": 0, "captures": "electron", "zero_phonon_line_eV": 0.33, "relaxation_energy_eV": 0.11, "mean_phonon_energy_meV": 41, "huang_rhys_factor": null, "classical_barrier_to_nonradiative_capture_eV": null, "emission_peak_if_radiative_eV": 0.21, "emission_width_at_300_K_eV": 0.2}}, "structure": {"cell": {"a": 7.094, "b": 9.887, "c": 3.153}, "sites": [["Mg", "2a", 0, 0, 0], ["Pd", "4f", 0.25, 0.25, 0.5], ["Pt", "2b", 0.5, 0, 0], ["O", "4j", 0, 0.149, 0.5], ["O", "8p", 0.2101, 0.3737, 0]], "relaxed_in": "r²SCAN", "starting_structure": "a calculated one from the Open Quantum Materials Database"}, "ground_state": {"method": "r²SCAN", "program": "our DFT code", "energy_above_hull_meV_per_atom": 39, "magnetic_order": "none"}, "notes_on_the_results": {"notes": ["Charges from +2 to −2 were calculated, in a supercell of 80 atoms whose images lie 9.5 Å apart. There, at one mean-value k-point, away from Γ, VASP relaxed ten defect structures with PBEsol, and then, with r²SCAN, the best at each charge that the defect held. A relaxation stops, often at its first step in the second functional, once it is predicted to gain under 4 meV more in the first or 8 meV in the second, and that gain is counted. One that runs out of steps may have up to 50 meV left. The size correction (after Kumagai and Oba) uses a static permittivity of 18 to 28 by axis, from our DFT code's perturbation theory with r²SCAN. That functional gives this crystal a direct gap of only 0.07 eV, so the permittivity is a rough one, from a coarse k-mesh that avoids the points of high symmetry. Of two sites it is on the one that is lowest at a charge of +2, by 0.03 eV in PBEsol. Its other charges were started only there, and on another site its levels may differ.", "Aligned by the mean electrostatic potential, HSE06's valence-band top lies 0.32 eV below r²SCAN's, and its conduction-band bottom 0.16 eV above r²SCAN's, whose gap is 0.01 eV with the supercell's settings. Since its bands meet or nearly do, r²SCAN's edges needn't be the same states as HSE06's, so whatever rests on them is rough. Spin–orbit coupling is left out, and may narrow that gap by up to a few tenths of an eV. Unless it is said below, a deep level stays put while those edges move, so its depth changes by that edge's shift.", "At a charge of 0, its nearest Pt (at first 1.94 Å away) moves about 0.25 Å inwards, and its 2 nearest Pd (at first 2.02 Å away) move about 0.1 Å inwards. At a charge of −1, with one unpaired electron and 59% of the atoms' spin on two Pd and one O, its nearest Pt (at first 1.94 Å away) moves about 0.25 Å inwards, and its 2 nearest Pd (at first 2.02 Å away) move about 0.15 Å inwards.", "By these energies the crystal can't form from O₂ at 1000 K and 1 bar (−1.10 eV for O), so, of the growths that its competing phases allow, the one that needs the least of that gas is taken, whether or not it is the best. These energies put the crystal 39 meV per atom above its competing phases of other formulas, so it is taken as level with them, which narrows the chemical potentials' range or fixes them.", "Where a closed shell's last filled and first empty orbitals lay close in energy and were at least partly localised, our DFT code relaxed it in r²SCAN both without spin and as a triplet. For the charge of −2, where they lay 0.11 eV apart, the triplet puts an electron into the conduction band, and so isn't counted as a state of the defect; its total energy is 0.01 eV lower than the closed shell's. With the true, wider gap the defect might hold such a triplet, so the spin at −2 is unsure in r²SCAN. No state with opposed spins and no net moment was sought.", "For the charge of −2 the higher spin is passed over only for how its spread carriers are counted. With the true, wider gap the defect might hold them otherwise than in r²SCAN, and that spin might then be the lower. So the energy at a charge of −2 turns on that, and isn't settled.", "At a charge of 0 the defect can capture an electron from the conduction-band bottom, which frees 0.33 eV. The atoms then move, by 1.0 amu^½ Å in mass-weighted distance, and give 0.11 eV to phonons, so the emission peaks at 0.21 eV. By the forces that set off that motion, the phonons' mean energy is 41 meV. That makes the band 0.16 eV wide at half its height in the cold, and 0.20 eV at 300 K. The classical barrier to capture and the Huang–Rhys factor are too sensitive to the small forces that were left on the initial structure to be given. Any error in HSE06's gap passes into these energies. Stiff modes rule the phonons' mean energy, so a Huang–Rhys factor made from it would be a lower bound. In our tests in GaN, this method's emission peaks were 0.15 to 0.9 eV too low.", "This method gives each carrier all of its band edge's move from r²SCAN to HSE06, or none of it, though a carrier may really take a part. Carriers in a wide orbital are given all of it, which raises the calculated state by 0.3 eV at a charge of −2, and may be too much. So the energy at a charge of −2 turns on that, and isn't settled.", "These numbers aren't settled, and are only for information. With the Fermi level at the valence-band top, the formation energy came out at 2.63 eV at a charge of −2.", "The remaining notes are on the crystal's structure and ground state.", "In r²SCAN, a gap as narrow as this crystal's is often half the real one, or less.", "Spin–orbit coupling takes the ground state's density of states at the Fermi level from 0.00 to 0.06 per eV per atom."]}, "run_times": {"this_property": ["Our DFT code, r²SCAN single point, 2 runs (10 atoms): 8 s (105 k-points) and 12 s (360 k-points) on 4 vCPUs (AMD EPYC).", "Our DFT code, HSE06 single point with band energies, 2 runs (10 atoms, 150 k-points, bands at 4 k-points): 76 to 77 s each on 16 vCPUs (AMD EPYC).", "Our DFT code, HSE06 single point (10 atoms, 150 k-points): 38 s on 16 vCPUs (AMD EPYC).", "Our DFT code, r²SCAN single point with band energies (10 atoms, 189 k-points, bands at 4 k-points): 9 s on 4 vCPUs (AMD EPYC).", "Our DFT code, r²SCAN DFPT permittivity and Born charges with their ground state (10 atoms, 105 k-points): 1.7 min on 16 vCPUs (AMD EPYC).", "Our DFT code, r²SCAN DFPT Γ-point phonons with their ground state (10 atoms, 105 k-points): 9.4 min on 16 vCPUs (AMD EPYC).", "pydefect, finite-size charge corrections, 13 runs: 2 to 3 s each on 4 vCPUs, summing to 27 s.", "Our DFT code, r²SCAN relaxation of a supercell's atoms, to compare its spins, 2 runs (79 atoms, 1 k-point): 3.7 min (4 steps) and 9.3 min (spin-polarised, 5 steps) on 4 vCPUs (Intel Xeon).", "Its runs, timed or not, include those on the perfect crystal, and any on an element, but not those behind its hull of competing phases."]}}